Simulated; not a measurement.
{"formula": "La21Fe8C12Bi7", "space_group": "Fm-3m", "property": "relaxed structure and formation energy", "method": {"name": "r²SCAN", "program": "dft", "known_error": "On magnetic metals in our tests, it missed measured formation enthalpies by 0.08 eV per atom and volumes by 2% on average. Its competing phases and elements may have used any of our builds. Put on one zero, their energies agreed within 0.13 meV per atom in nine of ten, but about one magnetic run in fifty ended in another state."}, "notes": ["A learned potential took the relaxation's first steps, and DFT finished it. No distortion of lower symmetry was looked for, except any that an order of spins or orbitals brings, so the crystal may be unstable against one.", "The values with spin–orbit coupling rest on a further run, with no atom moved and the spins started along c. All the others leave it out.", "The hull is built from a list of measured and predicted phases of these elements, in the same method. Most of those were relaxed by a learned potential and then loosely by DFT, which in a few left the potential's cell as it was.", "In our tests the cohesive energies of 22 transition metals missed by 0.4 eV per atom on average, and a compound carries its elements' errors in proportion.", "Without spin–orbit coupling, which lowers free atoms of Tl, Pb, Bi and Po, the cohesive energy is too high.", "The states at the Fermi level are averaged over about 0.1 eV.", "A label such as La1 counts that element's sites, in the structure's order.", "Our list of phases has no other structure of this formula, so none was compared.", "r²SCAN puts the magnetic metals Cr, Fe and Co too low in energy beside many of their compounds, so one that has been made can seem unstable, most of all where that element is among its competing phases. In our tests, the formation energies of CoSb, Co₂P, Zr₂Co, HfCo₂, FeGe, FeSi and Cr₃Si lay about 0.1 to 0.2 eV per atom above measured ones, but those of Pt's alloys with Cr or Fe (CrPt₃, FePt, FePt₃ and Fe₃Pt) lay about as far below.", "r²SCAN can give a metal moments that are too large, or that the real one lacks, and can choose the wrong order."], "caution": "Some of these results are doubtful; see the notes after them.", "values": {"formation_energy_eV_per_atom": -0.613, "energy_above_hull_meV_per_atom": 0, "cohesive_energy_eV_per_atom": 5.35, "band_gap_eV": 0.0, "states_at_fermi_level_per_eV_per_atom": 0.47, "unenhanced_sommerfeld_coefficient_mJ_per_K2_per_mol_of_atoms": 1.11, "density_g_per_cm3": 7.16, "volume_Å3_per_atom": 24.03, "magnetic_order": "antiferromagnetic", "kind_of_order_is_decided_in_this_method": true, "net_moment_μB_per_formula_unit": 0.0, "formation_energy_with_spin_orbit_eV_per_atom": -0.606, "band_gap_with_spin_orbit_eV": 0.0, "states_at_fermi_level_with_spin_orbit_per_eV_per_atom": 0.48, "dimensions_of_bonding": 3, "is_polar": false, "nearest_neighbours_Å": {"Fe–C": 1.96, "La–C": 2.56, "La–Bi": 3.45}, "neighbours": {"La1": "6 Bi at 3.45 Å and 8 La at 4.01 Å", "La2": "3 C at 2.67 Å, 3 Fe at 3.06 Å, 3 Bi at 3.46 Å and 7 La (6 at 3.95 and 1 at 4.01 Å)", "La3": "2 C at 2.56 Å (88° apart), 2 Fe at 3.29 Å, 3 Bi (2 at 3.50 and 1 at 4.04 Å) and 9 La (1 at 3.69, 4 at 3.95 and 4 at 4.04 Å)", "Fe": "3 C at 1.96 Å, 3 Fe at 2.60 Å and 6 La (3 at 3.06 and 3 at 3.29 Å)", "C": "2 Fe at 1.96 Å (83° apart) and 4 La (2 at 2.56 and 2 at 2.67 Å) [CFe₂La₄ octahedron, angles 81 to 98°]", "Bi1": "12 La at 4.04 Å [cuboctahedron]", "Bi2": "9 La (1 at 3.45, 4 at 3.46 and 4 at 3.50 Å)"}, "lowest_mixture_of_other_formulas": [{"formula": "La7Fe4C9", "space_group": "C2/m", "share_of_atoms": 0.556, "formation_energy_eV_per_atom": -0.253, "structure_is_by_analogy": true}, {"formula": "La2Bi", "space_group": "I4/mmm", "share_of_atoms": 0.292, "formation_energy_eV_per_atom": -0.917, "structure_is_from": "the Materials Project"}, {"formula": "LaBi", "space_group": "Fm-3m", "share_of_atoms": 0.097, "formation_energy_eV_per_atom": -1.312, "structure_is_from": "the Materials Project"}, {"formula": "Fe", "share_of_atoms": 0.056}], "energy_above_that_mixture_meV_per_atom": -78}, "measured": ["Measured at an unlisted temperature: a = 16.486 Å (Benbow et al., Journal of the American Chemical Society, 2009; COD 4104280). The relaxed volume is 3.0% larger. In the measured cell, the relaxed fractional coordinates put every atom within 0.06 Å of its measured place.", "Measured: volume 23.34 Å³/atom (293 K, diffraction)."], "structure": {"cell": {"a": 16.647}, "sites": [["La", "4a", 0, 0, 0], ["La", "32f", 0.1389, 0.1389, 0.1389], ["La", "48i", 0.5, 0.1716, 0.1716], ["Fe", "32f", 0.3052, 0.3052, 0.3052], ["C", "48g", 0.1068, 0.25, 0.25], ["Bi", "4b", 0.5, 0.5, 0.5], ["Bi", "24e", 0.207, 0, 0]], "relaxed_in": "r²SCAN", "before_relaxation": {"source": "a measured one from the Crystallography Open Database", "space_group": "Fm-3m", "cell": {"a": 16.486}, "sites": [["La", "4a", 0, 0, 0], ["La", "32f", 0.1371, 0.1371, 0.1371], ["La", "48i", 0.5, 0.1701, 0.1701], ["Fe", "32f", 0.3053, 0.3053, 0.3053], ["C", "48g", 0.1074, 0.25, 0.25], ["Bi", "4b", 0.5, 0.5, 0.5], ["Bi", "24e", 0.2091, 0, 0]]}}, "notes_on_the_results": {"notes": ["Through its 3 C, La2 shares edges with 3 Fe, and corners with 9 La (La–C–La 98 to 157°). Through its 2 C, La3 shares an edge with 1 La, and corners with 4 La (La–C–La 98°) and 4 Fe. Through its 3 C, Fe shares edges with 3 La, and corners with 6 La and 3 Fe (Fe–C–Fe 83°). That count leaves out Bi.", "The formation energy is relative to double hcp La, ferromagnetic bcc Fe, graphite and rhombohedral Bi.", "The relaxed crystal is itself among the listed phases, one from the Materials Project, and the Materials Project or the COD lists a sample in its space group.", "In its magnetic order, a distortion shifts atoms by up to 0.02 Å, which is averaged out in the structure that is given."]}, "run_times": {"relaxation_and_ground_state": ["The learned potential PET-OMat, first guess at the structure, which DFT may not use (48 atoms): 13 s on 4 vCPUs (Intel Xeon).", "r²SCAN single point (48 atoms, 2×2×2 k-mesh, spin-polarised): 63 s on 4 vCPUs (AMD EPYC).", "r²SCAN single point, 27 runs (light settings): from 20 s (48 atoms, 4×4×4 k-mesh) to 5.0 min (48 atoms, 4×4×4 k-mesh, spin-polarised) on 16 vCPUs, summing to 47 min.", "r²SCAN relaxation, 11 runs: from 51 s (48 atoms, 4×4×4 k-mesh, 7 steps) to 9.8 min (48 atoms, 4×4×4 k-mesh, spin-polarised, 6 steps) on 16 vCPUs (AMD EPYC), summing to 45 min.", "r²SCAN single point with band energies (96 atoms, 54 k-points, bands at 29 k-points, spin-polarised): 7.4 min on 16 vCPUs (AMD EPYC).", "r²SCAN single point with density of states (96 atoms, 8 k-points, 64-point k-mesh for the density of states, spin-polarised): 3.6 min on 16 vCPUs (AMD EPYC).", "r²SCAN+SOC single point with density of states (96 atoms, 8 k-points, 64-point k-mesh for the density of states): 14 min on 16 vCPUs (AMD EPYC).", "Together these used 31 vCPU-hours."]}}